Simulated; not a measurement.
{"formula": "TiCrB", "space_group": "C2/m", "property": "plasma frequency and Fermi velocity", "method": {"name": "r²SCAN", "program": "The DFT code and BoltzTraP2 26.3.1", "known_error": "In our tests on 28 metals, its plasma frequencies missed the measured ones by 13% in the median and were mostly too high, most of all in the magnets Fe and FeSn, at 1.7 and 2.6 times the measured."}, "notes": ["BoltzTraP2 interpolated the bands from 850 irreducible k-points. The sums over the Fermi surface are at 300 K, without spin–orbit coupling. The plasma frequency is Drude's, unscreened. All electrons are taken to have one mean free path λ, which isn't calculated. Correlations that make electrons heavier are left out.", "The remaining notes are on the crystal's structure and ground state.", "r²SCAN puts the magnetic metals Cr, Fe and Co too low in energy beside many of their compounds, so one that has been made can seem unstable, most of all where that element is among its competing phases."], "values": {"plasma_frequency_eV": 3.74, "rms_fermi_velocity_1e5_m_per_s": 3.17, "resistivity_times_mean_free_path_1e-16_ohm_m2": 12.2, "lowest_plasma_frequency_eV": 3.43, "highest_plasma_frequency_eV": 4.17, "resistivity_times_mean_free_path_along_best_axis_1e-16_ohm_m2": 9.89, "resistivity_times_mean_free_path_along_worst_axis_1e-16_ohm_m2": 14.4}, "structure": {"cell": {"a": 8.612, "b": 3.079, "c": 5.964, "beta": 124.3}, "sites": [["Ti", "4i", 0.0844, 0, 0.3298], ["Cr", "4i", 0.3072, 0, 0.9184], ["B", "4i", 0.3819, 0, 0.3493]], "relaxed_in": "r²SCAN", "starting_structure": "a calculated one from the Alexandria database"}, "ground_state": {"method": "r²SCAN", "program": "dft", "energy_above_hull_meV_per_atom": 107, "magnetic_order": "none"}, "notes_on_the_results": {"notes": ["The plasma frequency is 4.17 eV along b, 3.59 at 19° from c and 3.43 at 19° from the normal to the bc plane, with a root mean square of 3.74. On their own k-mesh, these sums have 0.58 states per eV and atom at the Fermi level.", "The resistivity times λ is 9.89 × 10⁻¹⁶ Ω m² along b, 13.2 at 8° from [10−1] and 14.4 at 17° from [101], with a harmonic mean of 12.2."]}, "run_times": {"this_property": ["r²SCAN single point with band energies, 2 runs (6 atoms, 756 k-points): 25 s (bands at 320 k-points) and 27 s (bands at 296 k-points) on 4 vCPUs (Intel Xeon).", "r²SCAN single point with band energies (6 atoms, 756 k-points, bands at 850 k-points): 8 s on 16 vCPUs (AMD EPYC).", "BoltzTraP2, band interpolation and Boltzmann transport, 2 runs (6 atoms): 4 s (4 bands, 296 irreducible k-points) and 6 s (5 bands, 850 irreducible k-points) on 4 vCPUs (AMD EPYC).", "Together these used 6.3 vCPU-minutes."]}}